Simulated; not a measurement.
{"formula": "Ni2InO4", "space_group": "Fd-3m", "property": "magnetocrystalline anisotropy and orbital moments", "method": {"name": "r²SCAN with spin–orbit coupling, by second variation with a local stand-in for r²SCAN's exchange–correlation kernel in the spins' response", "program": "dft", "known_error": "On 20 ferromagnetic metals in our tests, given their measured structures and orders, it had the measured easy direction for 15 and the anisotropy constant within a factor of two for 10, but another order can reverse its sign."}, "notes": ["The finest k-mesh has 216 points, with 94 empty bands and a smearing of 0.1 eV.", "By its cubic symmetry the crystal has no anisotropy of second order.", "The remaining notes are on the crystal's structure and ground state.", "r²SCAN+U can choose the wrong magnetic order, or give one to a crystal that really has none."], "caution": "The crystal's structure or ground state is in some doubt; see the notes after the results.", "structure": {"origin_choice": 2, "cell": {"a": 8.528}, "sites": [["Ni", "16c", 0, 0, 0], ["In", "8b", 0.375, 0.375, 0.375], ["O", "32e", 0.2357, 0.2357, 0.2357]], "relaxed_in": "r²SCAN+U (U = 2.4 eV on Ni)", "starting_structure": "a calculated one from the Open Quantum Materials Database"}, "values": {"anisotropy_constant_MJ_per_m3": null}, "ground_state": {"method": "r²SCAN+U", "program": "dft", "energy_above_hull_meV_per_atom": 63, "magnetic_order": "ferromagnetic"}, "notes_on_the_results": {"notes": ["None of the figures below is given as a value, since it is an oxide or a halide that comes out as a metal, which is often false and then spoils the anisotropy.", "Spin–orbit coupling is added to the collinear state by second variation. In r²SCAN the spin moments within atomic spheres are Ni 1.33, O 0.05 μB. This calculation leaves out the U, so its moments and gap differ from the ground state's. The net spin moment gives μ₀M = 0.45 T.", "Orbital moments within atomic spheres, in second variation, with the spins along a, and positive where parallel to the atom's spin: Ni 0.056 μB.", "The remaining notes are on the crystal's structure and ground state.", "The crystal comes out as a metal with its U, which suits insulators: a U favours moments, and an order of charges or orbitals that would open a gap can be missed."]}, "run_times": {"this_property": ["r²SCAN single point with force-theorem magnetic anisotropy (14 atoms, 6×6×6 k-mesh, spin-polarised): 33 s on 4 vCPUs (AMD EPYC)."]}}